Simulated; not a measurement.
{"formula": "RbBS3", "space_group": "P2_1/c", "property": "spin–orbit splittings at the band edges", "method": {"name": "r²SCAN with spin–orbit coupling", "program": "dft", "known_error": "In our tests on 11 semiconductors with no atom heavier than tellurium, r²SCAN's split-off energies were typically 5% under the measured ones (in Carrier and Wei, arXiv:cond-mat/0403409), while its gaps are usually too narrow, and its spin splittings have had only one test against measurement (Sakano et al., arXiv:1205.3005)."}, "notes": ["The bands, and so the gap, were made self-consistent with spin–orbit coupling, with no atom moved.", "The crystal has an inversion, which with time reversal keeps every level twofold, so no band's spins are split.", "Coordinates of k are in the reciprocal axes of the conventional cell.", "The remaining notes are on the crystal's structure and ground state.", "The gap in r²SCAN is typically 20 to 30% too narrow, by our tests."], "structure": {"cell": {"a": 7.128, "b": 11.925, "c": 5.83, "beta": 105.04}, "sites": [["Rb", "4e", 0.2412, 0.0802, 0.2976], ["B", "4e", 0.2084, 0.7317, 0.1839], ["S", "4e", 0.0557, 0.6962, 0.8731], ["S", "4e", 0.31, 0.5972, 0.348], ["S", "4e", 0.4337, 0.6772, 0.6689]], "relaxed_in": "r²SCAN", "starting_structure": "a measured one from the Crystallography Open Database"}, "values": {"r²SCAN_gap_without_the_coupling_eV": 2.67, "r²SCAN_gap_with_the_coupling_eV": 2.67, "valence_top_at": "near k = (0.04, 0, −0.12)", "conduction_bottom_at": "near k = (0.15, 0.02, 0.35)", "valence_spin_splitting_meV": 0, "valence_spin_splitting_coefficient_α_eV_Å": 0, "conduction_spin_splitting_meV": 0, "conduction_spin_splitting_coefficient_α_eV_Å": 0}, "ground_state": {"method": "r²SCAN", "program": "dft", "energy_above_hull_meV_per_atom": 0, "magnetic_order": "none"}, "notes_on_the_results": {"notes": ["Without the coupling, neither edge is a threefold level that lies clear of the other bands, so no split-off energy is given."]}, "run_times": {"this_property": ["r²SCAN+SOC single point with band energies (20 atoms, 24 k-points, with a search for the band edges over many further k-points): 26 s on 16 vCPUs (AMD EPYC)."]}}